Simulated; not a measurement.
{"formula": "LiBa2OsO6", "space_group": "Fm-3m", "property": "surface energy and work function", "of": {"face": "(1 0 0)", "termination": "half a plane of Ba, with O at 0.14 Å beneath it as cut"}, "method": {"name": "r²SCAN on a slab", "program": "dft", "known_error": "In our r²SCAN tests on four faces of Fe and Ni, work functions were 0.25 to 1.0 eV too low, and Fe's mean surface energy matched measurement; other magnets' are untested."}, "notes": ["The slab was started in the crystal's magnetic order, and no other was tried at the face.", "The surface stress is rough: in our test on one face of a metal, it went from 0.8 to 1.9 N/m with the mesh and the thickness.", "The moments are sizes, for each element's outermost atoms, however deep those lie. Each is within a sphere whose radius is about 0.4 of its atom's shortest bond, so a change in that bond at the face changes the value by that alone.", "The cut leaves half of one plane on each side, and a face that ends in a whole plane can have very different values.", "The cut breaks 36.6 Ba–O (2.87 Å) and 6.1 Li–O (2.16 Å) bonds per nm², for the two new faces together.", "The slab is bare and stoichiometric. A learned potential (PET-OMat) chose its cut and starting positions, from which r²SCAN relaxed it. A reconstruction may have been missed, and no other thickness was tried.", "The values leave out spin–orbit coupling.", "The remaining notes are on the crystal's structure and ground state.", "Without a U, r²SCAN can turn an insulating oxide or halide with moments into a metal.", "The magnetic orders were compared without spin–orbit coupling, which is strong on Os, and can change which is lowest.", "r²SCAN can give a metal moments that are too large, or that the real one lacks, and can choose the wrong order."], "values": {"surface_energy_J_per_m2": 1.03, "work_function_eV": 2.31, "tensile_surface_stress_averaged_over_directions_N_per_m": 1.0, "outer_atoms_move_out_from_slab_middle_A": {"Ba": -0.33}, "moment_within_spheres_of_topmost_atoms_μB": {"Os": 0.37}, "their_moment_within_spheres_in_the_crystal_μB": {"Os": 0.44}}, "structure": {"cell": {"a": 8.099}, "sites": [["Li", "4a", 0, 0, 0], ["Ba", "8c", 0.25, 0.25, 0.25], ["Os", "4b", 0.5, 0.5, 0.5], ["O", "24e", 0.2669, 0, 0]], "relaxed_in": "r²SCAN", "starting_structure": "a measured one from the Crystallography Open Database", "slab": {"atoms": 30, "thickness_A": 12.1, "surface_cell": {"a": 5.73, "b": 5.73, "gamma": 90.0}}}, "ground_state": {"method": "r²SCAN", "program": "dft", "energy_above_hull_meV_per_atom": 0, "magnetic_order": "ferromagnetic"}, "notes_on_the_results": {"notes": ["Another cut of this face gives 1.06 J/m², as the mean of its two sides."]}, "run_times": {"this_property": ["The learned potential PET-OMat, first guess at the structure, which DFT may not use (10 atoms): 10 s on 4 vCPUs (AMD EPYC).", "The learned potential PET-OMat, screening and relaxations of candidate slabs, 3 runs (at most 96 atoms): from 69 s (1 face) to 2.4 min (7 faces) on 16 vCPUs (Intel Xeon), summing to 5.2 min.", "r²SCAN relaxation in a fixed cell, 5 runs (spin-polarised, cell with vacuum): from 41 s (30 atoms, 49 k-points, 4 steps) to 6.9 min (60 atoms, 28 k-points, 8 steps) on 16 vCPUs (AMD EPYC), summing to 12 min.", "r²SCAN single point, 10 runs (spin-polarised): from 32 s (10 atoms, 1,400 k-points) to 6.2 min (60 atoms, 50 k-points, cell with vacuum) on 16 vCPUs (AMD EPYC), summing to 19 min.", "Together these used 9.7 vCPU-hours.", "These runs were for 5 cuts of its faces together."]}}